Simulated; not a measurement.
{"formula": "Li2CdO2", "space_group": "P-3m1", "property": "band gap", "method": {"name": "HSE06, without phonons or spin–orbit coupling, but for the values that name the coupling", "program": "dft", "known_error": "In our tests on 31 oxides and halides of Zn, Cd, Ga, In, Ge, Sn or Sb, HSE06's gap was nearly always narrower than the measured one, by 0.55 eV on average."}, "structure": {"cell": {"a": 3.279, "c": 5.421}, "sites": [["Li", "2d", "1/3", "2/3", 0.3732], ["Cd", "1a", 0, 0, 0], ["O", "2d", "1/3", "2/3", 0.7381]], "relaxed_in": "r²SCAN", "starting_structure": "a calculated one, made by putting other elements into a structure from the Materials Project or the Crystallography Open Database and relaxing it with the learned potential PET-OMat"}, "values": {"band_gap_eV": 3.61, "gap_type": "indirect", "valence_top_at": "A", "conduction_bottom_at": "Γ", "least_direct_gap_eV": 3.91, "least_direct_gap_at": "Γ", "band_gap_with_spin_orbit_eV": 3.61}, "ground_state": {"method": "r²SCAN", "program": "dft", "energy_above_hull_meV_per_atom": 0, "band_gap_eV": 2.66, "magnetic_order": "none"}, "notes_on_the_results": {"notes": ["Spin–orbit coupling doesn't change the gap in r²SCAN on this structure, and so is taken not to change HSE06's."]}, "run_times": {"this_property": ["HSE06 single point with band energies (5 atoms, 240 k-points, bands at 3 k-points): 14 s on 16 vCPUs (Intel Xeon).", "r²SCAN+SOC single point with band energies (5 atoms, 240 k-points, with a search for the band edges over many further k-points): 7 s on 4 vCPUs (Intel Xeon).", "Together these used 4.2 vCPU-minutes.", "Of these, the runs added for a study of the band edges with spin–orbit coupling (methods run: r²SCAN+SOC) used 28 vCPU-seconds.", "A calculation may also rest on runs that weren't added for it."]}}